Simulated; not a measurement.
{"formula": "MgGaAlO4", "space_group": "P4_122", "property": "lattice thermal conductivity", "of": {"temperature_K": 600}, "method": {"name": "the phonons' Boltzmann equation with three-phonon, four-phonon and isotope scattering, and wave-like tunnelling between branches, on forces from r²SCAN", "program": "The DFT code, phono3py 4.13 and FourPhonon 1.3, with our own scripts for the force constants", "known_error": "In our test of r²SCAN near 300 K on 44 crystals that are bonded in three dimensions, it lay typically 13% above single crystals' measured values and 50% above polycrystals', and one in ten was off by a factor of 2."}, "notes": ["The conductivity is a mean over directions, for the perfect lattice as it is at 0 K, whether or not that survives to this temperature.", "The force constants were fitted to the forces in 50 randomly displaced supercells, with Born charges found by perturbation theory with r²SCAN.", "The strongest bonds set the cubic forces' share, which says little of a loosely held atom.", "The carriers' medians are weighted by the heat that each mode carries, and that of the free path needn't be the product of the other two. These medians follow whichever modes still carry the heat, so more scattering can raise them.", "Branches are counted from the lowest at each wavevector.", "The phonons' mesh has 245 wavevectors, and a listed mode's share of the heat is that of all its equivalent wavevectors together. The modes nearest Γ also stand for the longer waves that the mesh misses, so their shares, and those of the lowest frequencies, depend on the mesh.", "Tunnelling between branches is in the conductivity, and is left out of the shares of the heat and of the medians.", "The crystal is taken as perfectly ordered, and any mixing of its elements on one kind of site, as in a solid solution, would usually lower the conductivity, and greatly if their masses differ widely.", "An element's sites are numbered in the order in which the structure lists them.", "Wavevectors q are in the reciprocal axes of the conventional cell.", "The remaining notes are on the crystal's structure and ground state.", "The gap in r²SCAN is typically 20 to 30% too narrow, by our tests."], "values": {"conductivity_W_per_m_K": 17, "conductivity_by_axis_W_per_m_K": {"a": 16, "b": 16, "c": 17}, "isotopically_pure_conductivity_W_per_m_K": 17, "conductivity_in_100_nm_grains_W_per_m_K": 10, "conductivity_by_axis_within_one_100_nm_grain_W_per_m_K": {"a": 10, "b": 10, "c": 10}, "frequency_below_which_heat_is_carried_in_100_nm_grains_cm-1": {"50%": 131, "90%": 308}, "percent_of_heat_by_the_lowest_three_branches_in_100_nm_grains": 62, "lattice_thermal_diffusivity_mm2_per_s": 4.3, "isochoric_heat_capacity_MJ_per_m3_K": 3.87, "heat_carriers": {"median_free_path_nm": 60, "median_speed_km_per_s": 5.0, "median_lifetime_ps": 11, "percent_of_heat_capacity_that_carries_half_the_heat": 0.51}, "frequency_below_which_heat_is_carried_cm-1": {"50%": 102, "90%": 271}, "percent_of_heat_by_frequency_cm-1": {"0 to 50": 15, "50 to 100": 32, "100 to 150": 28, "150 to 200": 11, "200 to 250": 3, "250 to 300": 5, "300 to 350": 3, "over 350": 3}, "percent_of_heat_by_branch": {"1": 20, "2": 35, "3": 21, "4": 5, "5": 3, "6": 1, "7 to 84": 16}, "modes_that_carry_the_most_heat": [{"branch": 2, "at": "q = (1/7, 0, 0)", "equivalent_wavevectors": 4, "frequency_cm-1": 47, "speed_km_per_s": 5.7, "lifetime_ps": 74, "percent_of_heat": 7.2}, {"branch": 3, "at": "q = (1/7, 0, 0)", "equivalent_wavevectors": 4, "frequency_cm-1": 75, "speed_km_per_s": 8.9, "lifetime_ps": 22, "percent_of_heat": 5.1}, {"branch": 3, "at": "q = (1/7, 0, 1/5)", "equivalent_wavevectors": 8, "frequency_cm-1": 108, "speed_km_per_s": 8.8, "lifetime_ps": 13, "percent_of_heat": 5.1}, {"branch": 2, "at": "q = (1/7, 1/7, 1/5)", "equivalent_wavevectors": 8, "frequency_cm-1": 80, "speed_km_per_s": 5.4, "lifetime_ps": 27, "percent_of_heat": 3.6}, {"branch": 2, "at": "q = (0, 0, 1/5)", "equivalent_wavevectors": 2, "frequency_cm-1": 47, "speed_km_per_s": 5.5, "lifetime_ps": 74, "percent_of_heat": 3.4}, {"branch": 1, "at": "q = (0, 0, 1/5)", "equivalent_wavevectors": 2, "frequency_cm-1": 47, "speed_km_per_s": 5.6, "lifetime_ps": 68, "percent_of_heat": 3.3}, {"branch": 2, "at": "q = (1/7, 1/7, 0)", "equivalent_wavevectors": 4, "frequency_cm-1": 66, "speed_km_per_s": 5.4, "lifetime_ps": 42, "percent_of_heat": 3.2}, {"branch": 2, "at": "q = (1/7, 0, 1/5)", "equivalent_wavevectors": 8, "frequency_cm-1": 58, "speed_km_per_s": 5.0, "lifetime_ps": 21, "percent_of_heat": 2.7}], "heat_capacity_weighted_anharmonic_linewidth_percent_of_frequency": 1.6, "cubic_forces_at_classical_thermal_displacements_percent_of_harmonic": 19, "four_phonon_percent_of_heat_carrying_phonons_scattering": 4, "tunnelling_percent_of_conductivity": 8}, "structure": {"cell": {"a": 5.769, "c": 8.107}, "sites": [["Mg", "4a", 0, 0.2483, 0], ["Ga", "4c", 0.254, 0.254, 0.375], ["Al", "4b", 0.5, 0.2478, 0], ["O", "8d", 0.0183, 0.2653, 0.7474], ["O", "8d", 0.2648, 0.4854, 0.985]], "relaxed_in": "r²SCAN", "starting_structure": "a calculated one from the Open Quantum Materials Database"}, "ground_state": {"method": "r²SCAN", "program": "dft", "energy_above_hull_meV_per_atom": 0, "magnetic_order": "none"}, "notes_on_the_results": {"notes": ["The conductivity would be 4% higher without four-phonon scattering, and unchanged in the relaxation-time approximation.", "Our own correction for the longest sound waves, which phono3py's mesh samples poorly, gives 16% of the conductivity.", "The grains' walls are taken to scatter every phonon. The conductivity in grains includes 1.4 W/(m K) of tunnelling, which was calculated again with the walls' scattering added to the modes' widths. The values by axis within one grain include tunnelling.", "Tunnelling isn't calculated again for the mean values without four-phonon scattering and with one isotope of each element, but is held at 1.4 W/(m K).", "By the fitted force constants, the lowest optical mode at Γ is 169 cm⁻¹, moving the atoms mostly perpendicular to c, with 65% of its kinetic energy on Ga, 17% on O and 11% on Mg; and the lowest mode of the waves that double the cell, at Z, is 110 cm⁻¹, moving the atoms mostly perpendicular to c, with 45% of its kinetic energy on Ga, 29% on O (15% on O1 and 14% on O2), 14% on Al and 12% on Mg. A mode can be low because its atoms are heavy, so these shares needn't show which atom is held most loosely.", "A separate calculation of its harmonic spectrum, by frozen waves, found no imaginary mode at its own wavevectors."]}, "run_times": {"this_property": ["Drawing of randomly displaced supercells: 3 s on 4 vCPUs (AMD EPYC).", "r²SCAN single point, 54 runs: from 9 s (84 atoms, 6 k-points) to 27 s (112 atoms, 2×2×2 k-mesh) on 16 vCPUs (AMD EPYC), summing to 15 min.", "r²SCAN DFPT permittivity and Born charges with their ground state (28 atoms, 36 k-points, further k-points of its own for the field's response): 19 s on 16 vCPUs (AMD EPYC).", "phono3py and FourPhonon, phonon Boltzmann transport with three-phonon scattering and randomly sampled four-phonon processes, after a fit of force constants to given forces (28 atoms, 245 three-phonon q-points): 5.7 min on 16 vCPUs (AMD EPYC).", "Together these used 5.6 vCPU-hours."]}}